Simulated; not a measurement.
{"formula": "Li3VO4·8H2O", "space_group": "P1", "property": "surface energy and band edges", "of": {"face": "(1 -1 0)", "terminations": ["H, with O at 0.50 Å beneath it as cut", "H, with OH at 0.42 Å beneath it as cut"]}, "method": {"name": "r²SCAN+rVV10 on a slab", "program": "dft"}, "notes": ["The cut isn't flat, but goes round some atoms.", "The slab's two sides differ, so its energy and stress are their means, and any pair of numbers is in the order of the terminations.", "The slab is bare and stoichiometric. A learned potential (PET-OMat) chose its cut.", "The remaining notes are on the crystal's structure and ground state.", "In a chromate or an alkali metal's vanadate, the gap in r²SCAN+rVV10 can be too wide, as four were by 15 to 23% in our tests."], "caution": "Some of these results are doubtful; see the notes after them.", "structure": {"cell": {"a": 5.859, "b": 6.448, "c": 7.229, "alpha": 88.92, "beta": 89.54, "gamma": 88.95}, "sites": [["Li", "1a", 0, 0, 0], ["Li", "1a", 0.0929, 0.6165, 0.4833], ["Li", "1a", 0.5005, 0.1096, 0.7679], ["V", "1a", 0.5861, 0.4913, 0.2692], ["O", "1a", 0.0109, 0.4978, 0.7251], ["O", "1a", 0.0135, 0.911, 0.4967], ["O", "1a", 0.0862, 0.1641, 0.2063], ["O", "1a", 0.0871, 0.7135, 0.0332], ["O", "1a", 0.166, 0.1067, 0.7874], ["O", "1a", 0.4223, 0.5956, 0.4433], ["O", "1a", 0.523, 0.6169, 0.0643], ["O", "1a", 0.523, 0.2338, 0.25], ["O", "1a", 0.5633, 0.9733, 0.5354], ["O", "1a", 0.5668, 0.4042, 0.7547], ["O", "1a", 0.6655, -0.0041, 0.9816], ["O", "1a", 0.8719, 0.5117, 0.3106], ["H", "1a", 0.0373, 0.5794, 0.8374], ["H", "1a", 0.0469, 0.9996, 0.3866], ["H", "1a", 0.1147, 0.0334, 0.6757], ["H", "1a", 0.1188, 0.2533, 0.7661], ["H", "1a", 0.2513, 0.1968, 0.2172], ["H", "1a", 0.2521, 0.6789, 0.0523], ["H", "1a", 0.4992, 0.482, 0.6482], ["H", "1a", 0.4997, 0.8379, 0.5005], ["H", "1a", 0.538, 0.486, 0.8683], ["H", "1a", 0.541, 0.0693, 0.4269], ["H", "1a", 0.6115, 0.0846, 0.086], ["H", "1a", 0.6153, 0.8529, 0.0143], ["H", "1a", 0.8461, 0.9268, 0.5139], ["H", "1a", 0.8467, 0.4645, 0.73], ["H", "1a", 1.0018, 0.2916, 0.2442], ["H", "1a", 1.0032, 0.6399, 0.1337]], "relaxed_in": "r²SCAN+rVV10", "starting_structure": "a calculated one from the Materials Project", "slab": {"atoms": 160, "thickness_A": 21.5, "surface_cell": {"a": 7.23, "b": 8.79, "gamma": 91.1}}}, "values": {"mean_surface_energy_J_per_m2": null, "ionisation_energy_eV": null, "electron_affinity_eV": null}, "ground_state": {"method": "r²SCAN+rVV10", "program": "dft", "energy_above_hull_meV_per_atom": 0, "magnetic_order": "none"}, "notes_on_the_results": {"notes": ["As cut, the slab has an electric field inside, from a polar cut or from charge that passes between its sides, and it wasn't relaxed. Another termination of this face needn't have one. Such a field tilts a slab's levels, and makes its energy depend on its thickness. So its figures are unreliable, and none is given as a value.", "The cut breaks 3.1 Li–O (1.95 to 1.97 Å) bonds per nm², besides 6.3 O–H (1.63 to 1.69 Å) contacts and 3.1 H···O (1.69 to 1.71 Å) hydrogen bonds, for the two new faces together."], "on_the_method": {"known_error": "None applies, since it gives no value."}}, "run_times": {"this_property": ["The learned potential PET-OMat, first guess at the structure, which DFT may not use (32 atoms): 19 s on 4 vCPUs (AMD EPYC).", "The learned potential PET-OMat, screening and relaxations of candidate slabs, 6 runs (at most 128 atoms): from 5.9 min (1 face) to 17 min (15 faces) on 16 vCPUs, summing to 60 min.", "r²SCAN+rVV10 single point, 28 runs: from 9 s (32 atoms, 48 k-points) to 6.2 min (192 atoms, 45 k-points, cell with vacuum) on 16 vCPUs (AMD EPYC), summing to 42 min.", "r²SCAN+rVV10 single point with band energies, 2 runs (32 atoms, bands at 1 k-point): 7 s (36 k-points) and 7 s (24 k-points) on 16 vCPUs (AMD EPYC).", "HSE06 single point with band energies (32 atoms, 24 k-points, bands at 7 k-points): 34 s on 16 vCPUs (AMD EPYC).", "Together these used 27 vCPU-hours.", "These runs were for 8 cuts of its faces together."]}}